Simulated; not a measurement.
{"formula": "InSb4Te7", "space_group": "P-3m1", "property": "a calculation that gave no result", "of": {"calculation": "the Boltzmann equation for a metal", "settings": {"spin-orbit": true, "functional": "PBEsol"}}, "method": {"name": "An attempt at harmonic phonons and their coupling to the electrons by linear response in PBEsol, with spin–orbit coupling, and then at the Boltzmann equation", "program": "dft"}, "structure": {"cell": {"a": 4.285, "c": 24.292}, "sites": [["In", "1a", 0, 0, 0], ["Sb", "2d", "1/3", "2/3", 0.1569], ["Sb", "2d", "1/3", "2/3", 0.4185], ["Te", "1b", 0, 0, 0.5], ["Te", "2c", 0, 0, 0.2271], ["Te", "2d", "1/3", "2/3", 0.6515], ["Te", "2d", "1/3", "2/3", 0.925]], "relaxed_in": "r²SCAN+rVV10", "starting_structure": "a calculated one from the Alexandria database"}, "ground_state": {"method": "r²SCAN+rVV10", "program": "dft", "energy_above_hull_meV_per_atom": 19, "magnetic_order": "none"}, "notes_on_the_results": {"notes": ["It was stopped before it finished."]}, "run_times": {"this_calculation": ["PBEsol single point (12 atoms, 27 k-points): 14 s on 4 vCPUs (Intel Xeon).", "PBEsol relaxation, 2 runs (12 atoms): 14 s (144 k-points, 7 steps) and 26 s (288 k-points, 5 steps) on 16 vCPUs (Intel Xeon).", "PBEsol+SOC DFPT electron–phonon coupling with its ground state, Boltzmann resistivity and Eliashberg equations, unfinished (12 atoms, 243 k-points, 9-point q-mesh): 20 h on 60 vCPUs (Intel Xeon).", "Together these used 1200 vCPU-hours."]}}